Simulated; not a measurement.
{"formula": "Co2Al9", "space_group": "P2_1/c", "property": "phonon-limited electrical resistivity", "method": {"name": "Harmonic phonons and their coupling to the electrons by linear response in r²SCAN, without spin–orbit coupling, and then the Boltzmann equation, whose result our own script scales to the converged plasma energy", "program": "dft", "known_error": "In our tests it gave 0.35 to 1.6 times the measured resistivities of 37 compounds, and typically 0.85 times."}, "notes": ["The mesh of phonons stands for a supercell 12 Å wide. The electrons' smearing of 0.4 eV, with which the phonons were calculated, can hide a weak charge-density wave. For the sums over the Fermi surface, the phonons and their coupling were interpolated onto a much denser mesh.", "The resistivity that is given without an axis is the inverse of the conductivity's mean over directions, the mean free path is a mean too, and the plasma energy a root mean square.", "In our tests on 20 superconductors, λ in r²SCAN was typically 1.5 times the value inferred from experiment."], "structure": {"cell": {"a": 6.144, "b": 6.234, "c": 8.473, "beta": 95.11}, "sites": [["Co", "4e", 0.2636, 0.1179, 0.8335], ["Al", "2a", 0, 0, 0], ["Al", "4e", 0.0874, 0.71, 0.2296], ["Al", "4e", 0.216, 0.1141, 0.5435], ["Al", "4e", 0.3905, 0.6915, 0.4972], ["Al", "4e", 0.4068, 0.0362, 0.267]], "relaxed_in": "r²SCAN", "starting_structure": "a calculated one from the Materials Project"}, "values": {"resistivity_300K_microohm_cm": 28, "principal_resistivity_300K_microohm_cm": [18, 30, 50], "directions_of_principal_resistivity": ["at 6° to a", "at 11° to c", "along b"], "resistivity_rise_300K_percent_per_K": 0.4, "resistivity_77K_microohm_cm": 2.6, "resistivity_of_8nm_wire_along_best_of_three_axes_300K_microohm_cm": 42, "current_weighted_mean_free_path_300K_nm": 10, "drude_lifetime_300K_fs": 18, "electronic_thermal_conductivity_by_wiedemann_franz_300K_W_per_m_K": 26, "plasma_energy_eV": 3.2, "principal_plasma_energy_eV": [2.4, 3.0, 3.9], "directions_of_principal_plasma_energy": ["along b", "at 10° to c", "at 4° to a"], "root_mean_square_fermi_speed_1e6_m_per_s": 0.48, "states_of_both_spins_at_fermi_level_per_eV_per_atom": 0.25, "electron_phonon_coupling_lambda": 0.27, "transport_electron_phonon_coupling": 0.27, "phonon_energy_below_which_half_of_the_transport_coupling_lies_meV": 28, "phonon_energy_below_which_half_of_the_resistivity_at_77K_lies_meV": 21}, "ground_state": {"method": "r²SCAN", "program": "dft", "energy_above_hull_meV_per_atom": 0, "magnetic_order": "none"}, "notes_on_the_results": {"notes": ["In μΩ cm, the resistivity is 1207 times the transport coupling, λ_tr, over the square of the plasma energy in eV, times 0.90 for how fully 300 K excites the phonons, and times 0.97 for the rest: the current favours the states that scatter least, and the bands change within kT of the Fermi level. The rise with temperature and the value at 77 K are by Ziman's formula, which at 77 K lay 10 to 80% above the full Boltzmann equation in our tests.", "The wire is a square one along a, the best of three directions at right angles, whose walls scatter every electron diffusely. Wires in other directions may differ: in our two tests on cubic metals, they gave up to 7% more in NiAl, and about twice as much in ReO₃.", "The mean free path isn't scaled to the converged plasma energy, and its convergence with the mesh for the Fermi surface wasn't checked. With an eighth of the points on the mesh for the Fermi surface, the resistivity comes out 1% lower, and the wire's differs by under 1%. The full mesh's density of states is within 3% of the converged one. The phonons' own mesh wasn't refined. At q = (0, 0, 0.5), q = (0, 0.5, 0), q = (0.5, 0, 0) and q = (0.5, 0.5, −0.5) in the reciprocal axes of the cell that is given, where a distortion would double the primitive cell, the phonons are merely interpolated, so an instability there could be missed."]}, "run_times": {"this_property": ["r²SCAN single point (22 atoms, 36 k-points): 11 s on 4 vCPUs (AMD EPYC).", "r²SCAN single point (22 atoms, 280 k-points): 15 s on 16 vCPUs (AMD EPYC).", "r²SCAN relaxation (22 atoms, 120 k-points, 2 steps): 9 s on 16 vCPUs (AMD EPYC).", "r²SCAN DFPT electron–phonon coupling with its ground state, Boltzmann resistivity and Eliashberg equations (22 atoms, 108 k-points, 4-point q-mesh, 2,048-point fine k- and q-mesh): 62 min on 60 vCPUs (AMD EPYC).", "Together these used 62 vCPU-hours."]}}